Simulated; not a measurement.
{"material": "amorphous SiO₂/largely crystalline HfO₂ with an oxide layer of 50% In and 50% Li, at 3.6×10¹⁴ cations/cm²", "family": "thinner and thicker dipole layers between amorphous silica and largely crystalline hafnia", "design": {"dopant": "Li", "codopant": "In", "share": 50, "cations": 4}, "added_cations_1e14_per_cm2": {"In": 1.81, "Li": 1.81}, "method": "Learned potentials made this structure. NEP89 quenched the two films, and PET-MAD relaxed them, and then, with every mass set to 25 u, melted the middle of the stack at 5000 K, held it at 3200 K for 4.5 ps, cooled it to 1400 K in 9 ps and then to 100 K, and relaxed it. r²SCAN at 500 eV (PAW, Γ point, dipole correction) then relaxed it for up to 12 steps, towards 0.12 eV/Å. Atoms tagged 0 stayed where the potentials put them, and those tagged 2 moved as one body. The undoped stacks' and crystalline oxides' values were calculated beforehand in the DFT code, with the same PAW files. A threshold shift is the vacuum step of a blank, which is the same stack with a layer of HfO₂, less this stack's. The blank's layer has as many cations as this one. What HSE06 adds to the blank is taken from a blank with eight. No cell was tested for whether bonds still join the silica to the hafnia.", "check_against_measurements": "At this dose the method failed its check. With La, Al and Y, mean shifts from the blank were 0.165 V off, where predicting no shift gives 0.166, though the three came out in the measured order. From the stack with no layer, which wasn't the check's zero, they were 0.05 V off. The measured values were interpolated or scaled from other doses, and the other elements and quantities are unchecked at this one. No measured shift was compared for In. No measured shift was compared for Li.", "limits": "There is no silicon channel, gate metal or fixed charge, and the layer was put at the interface by hand. The potentials have no explicit long-range electrostatics. PET-MAD's energies favour large dipoles more than r²SCAN's do, so it probably exaggerates differences between layers. The slab's free faces can set its gap. The melt's height is fixed by an assumed volume for each oxide, which the added thickness mostly repeats.", "note": "This is one small glass. Its step scatters from glass to glass by 0.6 to 1.2 V, depending on the layer, so only the mean of many is a prediction. A state's shares are as the DFT code divides it among the atoms, and another division would give other shares.", "zero_of_the_shifts": "The blank only adds HfO₂ to HfO₂, which should shift nothing, yet its vacuum step lies 0.21 ± 0.05 V from that of the stack with no layer, for an unknown cause. So the zero of these shifts is unsure by about that much, and those from the blank were mostly more negative than the measured ones.", "threshold_shift_of_all_cells_V": {"mean": -0.477, "standard_error": 0.083, "cells": 128, "mean_from_the_stack_with_no_layer": -0.264}, "r2SCAN": {"vacuum_step_hafnia_less_silica_eV": -1.234, "slab_gap_eV": 4.064, "highest_filled_state_shares": {"O": 0.95, "Si": 0.0, "Hf": 0.04, "Li": 0.0, "In": 0.0}, "lowest_empty_state_shares": {"O": 0.52, "Si": 0.03, "Hf": 0.18, "Li": 0.03, "In": 0.24}, "threshold_shift_V": -1.013, "largest_force_left_eV_per_angstrom": 0.106, "dopants": {"In": {"effective_coordination_number": 4.51, "oxygen_bond_angstrom": 2.104, "share_of_its_oxygens_on_Si": 0.56, "share_of_its_oxygens_on_Hf": 0.56}, "Li": {"effective_coordination_number": 2.74, "oxygen_bond_angstrom": 1.937, "share_of_its_oxygens_on_Si": 0.5, "share_of_its_oxygens_on_Hf": 0.5}}, "Si_O_Si_bridges": 43, "oxygens_on_one_Si": 10, "O_O_bonds": 0}, "structure_from_the_learned_potentials": {"cell_angstrom": [10.5, 10.5, 27.0], "elements": "O O O O Si Si O Si Si Si Si O O Si O O O O Si O O O Si O O O Si Si O Si Si Si Si O O O O Si O O O Si O Si O O O O Si O O O O O O Si Si O Si O O O O O Si O O O O Si O O Hf O O O O O O O O O O O O O O Hf O Hf O Hf O O Hf O O O O O Hf Hf O Hf O O O O O Hf O Hf Hf Hf O Hf O Hf O Hf O O O O O O Hf Hf Hf O Hf O O O Hf Hf Hf O O O O Hf Hf O O Li In Li O O O In", "tags": "11100110101111110100100100100100010101110111101110000011010011101010010111211112112221122211221212112121222222211222121212121112221211212112111211111111", "positions_angstrom": [[1.751, 3.838, 11.043], [0.133, 7.11, 15.79], [10.272, 3.061, 12.852], [1.158, 9.436, 7.105], [10.282, 9.322, 7.911], [7.777, 4.716, 11.288], [5.499, 9.673, 12.564], [3.871, 9.848, 6.419], [1.353, 3.072, 12.556], [7.702, 5.45, 6.371], [3.957, 0.158, 9.322], [4.733, 6.938, 10.953], [0.878, 6.205, 10.569], [0.162, 7.883, 14.32], [4.083, 7.629, 13.42], [7.453, 2.209, 14.344], [6.388, 6.367, 6.172], [0.538, 6.783, 13.156], [8.786, 3.986, 8.764], [4.925, 8.612, 6.249], [10.334, 4.345, 9.085], [4.45, 1.598, 8.741], [5.206, 7.167, 6.932], [7.926, 9.83, 11.063], [5.641, 7.363, 8.497], [8.546, 9.056, 5.331], [4.9, 6.557, 12.548], [4.771, 2.083, 7.228], [7.656, 3.997, 5.636], [1.201, 4.812, 9.795], [1.164, 9.407, 5.493], [3.706, 4.853, 7.828], [9.131, 0.048, 5.734], [4.77, 4.959, 9.105], [3.899, 6.18, 6.892], [8.116, 3.595, 10.154], [9.299, 10.493, 7.364], [6.53, 2.45, 13.013], [3.055, 4.366, 16.301], [6.436, 6.603, 13.103], [9.624, 7.906, 7.451], [9.533, 9.44, 10.937], [4.275, 5.097, 12.72], [6.368, 10.372, 11.373], [5.328, 10.188, 10.101], [0.422, 7.996, 5.085], [2.574, 0.281, 10.163], [6.921, 5.813, 10.443], [5.558, 6.288, 9.723], [3.931, 3.467, 6.996], [6.352, 2.299, 7.095], [4.395, 0.877, 6.184], [0.125, 0.099, 5.028], [2.744, 9.601, 5.234], [6.497, 9.166, 14.861], [1.845, 0.145, 11.633], [9.46, 7.758, 5.815], [9.503, 7.884, 11.31], [7.792, 2.586, 6.442], [8.871, 6.288, 5.595], [7.005, 3.922, 12.44], [6.716, 1.395, 11.787], [9.12, 5.431, 11.852], [8.246, 1.367, 5.452], [4.079, 9.257, 13.327], [8.867, 2.793, 7.653], [1.955, 1.596, 12.3], [2.251, 5.004, 8.526], [7.91, 5.144, 7.976], [10.287, 6.559, 11.722], [3.472, 9.816, 8.007], [10.216, 9.504, 9.474], [1.72, 2.668, 16.701], [3.098, 2.616, 18.3], [1.397, 9.514, 21.97], [1.123, 9.13, 14.503], [2.874, 7.66, 16.385], [2.889, 1.013, 16.42], [5.458, 6.161, 17.61], [6.639, 6.016, 21.972], [3.07, 9.59, 18.211], [0.371, 6.134, 18.141], [1.711, 7.764, 20.153], [9.454, 9.519, 21.92], [9.451, 6.023, 21.927], [8.312, 0.81, 16.436], [0.393, 2.495, 18.2], [5.492, 0.766, 21.541], [4.242, 4.273, 19.96], [8.084, 6.019, 20.45], [5.552, 9.302, 17.903], [4.268, 7.734, 17.906], [4.241, 0.766, 19.954], [6.967, 4.268, 20.157], [7.032, 9.739, 16.665], [6.966, 0.767, 20.156], [3.023, 5.959, 18.334], [4.197, 6.026, 21.918], [8.406, 5.945, 18.322], [8.472, 3.947, 16.159], [5.495, 4.268, 21.544], [4.362, 0.853, 17.852], [6.965, 7.768, 20.159], [4.523, 4.333, 17.803], [1.714, 0.766, 20.152], [9.494, 0.768, 19.966], [9.453, 2.517, 21.921], [6.64, 9.518, 21.972], [1.712, 4.27, 20.147], [2.829, 9.515, 20.436], [4.198, 9.519, 21.909], [9.803, 0.742, 17.761], [2.201, 9.608, 16.075], [0.249, 0.766, 21.547], [9.493, 4.27, 19.967], [5.491, 7.767, 21.545], [2.112, 3.636, 13.861], [0.25, 4.266, 21.548], [7.947, 7.652, 16.389], [0.247, 7.765, 21.551], [0.262, 1.489, 15.873], [1.396, 6.012, 21.971], [8.415, 9.48, 18.296], [1.396, 2.52, 21.964], [5.583, 3.94, 15.991], [5.613, 2.623, 18.173], [6.965, 2.527, 16.605], [2.832, 6.017, 20.439], [8.082, 9.518, 20.448], [4.199, 2.518, 21.908], [9.613, 4.256, 17.865], [6.64, 2.517, 21.968], [9.188, 8.41, 13.92], [3.765, 9.779, 14.802], [8.084, 2.517, 20.447], [9.562, 7.715, 17.751], [2.831, 2.519, 20.434], [5.771, 0.849, 16.414], [8.313, 2.581, 18.305], [9.494, 7.764, 19.966], [0.321, 9.483, 17.351], [1.692, 5.97, 16.7], [7.489, 7.659, 14.394], [4.241, 7.766, 19.956], [0.522, 4.307, 16.31], [7.147, 5.941, 17.027], [4.111, 3.915, 14.414], [3.84, 3.927, 11.329], [4.969, 2.427, 13.34], [2.822, 9.605, 12.357], [0.24, 10.239, 11.726], [9.489, 2.714, 14.678]]}, "structure_after_r2SCAN": {"cell_angstrom": [10.5, 10.5, 27.0], "elements": "O O O O Si Si O Si Si Si Si O O Si O O O O Si O O O Si O O O Si Si O Si Si Si Si O O O O Si O O O Si O Si O O O O Si O O O O O O Si Si O Si O O O O O Si O O O O Si O O Hf O O O O O O O O O O O O O O Hf O Hf O Hf O O Hf O O O O O Hf Hf O Hf O O O O O Hf O Hf Hf Hf O Hf O Hf O Hf O O O O O O Hf Hf Hf O Hf O O O Hf Hf Hf O O O O Hf Hf O O Li In Li O O O In", "tags": "11100110101111110100100100100100010101110111101110000011010011101010010111211112112221122211221212112121222222211222121212121112221211212112111211111111", "positions_angstrom": [[1.733, 3.762, 11.045], [-0.076, 7.418, 15.645], [10.169, 2.992, 12.711], [1.158, 9.436, 7.105], [10.282, 9.322, 7.911], [7.745, 4.763, 11.244], [5.43, 9.603, 12.436], [3.871, 9.848, 6.419], [1.263, 2.991, 12.525], [7.702, 5.45, 6.371], [3.918, 0.171, 9.304], [4.71, 7.006, 10.931], [0.894, 6.152, 10.607], [0.012, 8.126, 14.155], [4.023, 7.679, 13.447], [7.207, 2.304, 14.212], [6.388, 6.367, 6.172], [0.454, 6.944, 13.1], [8.786, 3.986, 8.764], [4.925, 8.612, 6.249], [10.334, 4.331, 9.098], [4.45, 1.598, 8.741], [5.206, 7.167, 6.932], [7.873, 9.82, 11.021], [5.641, 7.363, 8.497], [8.546, 9.056, 5.331], [4.812, 6.613, 12.522], [4.771, 2.083, 7.228], [7.656, 3.997, 5.636], [1.213, 4.773, 9.808], [1.164, 9.407, 5.493], [3.706, 4.853, 7.828], [9.131, 0.048, 5.734], [4.777, 4.973, 9.095], [3.899, 6.18, 6.892], [8.088, 3.615, 10.141], [9.299, 10.493, 7.364], [6.353, 2.514, 12.846], [2.916, 4.709, 16.084], [6.334, 6.656, 13.118], [9.624, 7.906, 7.451], [9.476, 9.417, 10.888], [4.103, 5.189, 12.631], [6.313, 10.357, 11.284], [5.291, 10.156, 10.023], [0.422, 7.996, 5.085], [2.522, 0.342, 10.117], [6.923, 5.886, 10.418], [5.532, 6.311, 9.724], [3.931, 3.467, 6.996], [6.352, 2.299, 7.095], [4.395, 0.877, 6.184], [0.125, 0.099, 5.028], [2.744, 9.601, 5.234], [6.469, 9.624, 14.633], [1.772, 0.111, 11.568], [9.46, 7.758, 5.815], [9.442, 7.834, 11.133], [7.792, 2.586, 6.442], [8.871, 6.288, 5.595], [6.868, 3.977, 12.317], [6.602, 1.391, 11.698], [9.092, 5.432, 11.858], [8.246, 1.367, 5.452], [3.986, 9.292, 13.226], [8.867, 2.793, 7.653], [1.888, 1.52, 12.314], [2.251, 5.004, 8.526], [7.91, 5.144, 7.976], [10.246, 6.568, 11.677], [3.472, 9.816, 8.007], [10.214, 9.54, 9.459], [1.562, 2.971, 16.388], [2.896, 2.943, 18.06], [1.209, 9.836, 21.759], [0.961, 9.386, 14.319], [2.66, 7.991, 16.22], [2.791, 1.332, 16.17], [5.271, 6.475, 17.416], [6.452, 6.337, 21.762], [2.892, 9.93, 18.004], [0.199, 6.45, 17.975], [1.524, 8.085, 19.943], [9.267, 9.84, 21.71], [9.263, 6.345, 21.717], [8.196, 1.123, 16.262], [0.21, 2.791, 17.919], [5.304, 1.088, 21.331], [4.054, 4.595, 19.749], [7.896, 6.341, 20.24], [5.374, 9.582, 17.671], [4.085, 8.05, 17.699], [4.054, 1.088, 19.744], [6.78, 4.59, 19.946], [6.879, 10.062, 16.485], [6.779, 1.089, 19.946], [2.847, 6.268, 18.139], [4.01, 6.348, 21.708], [8.215, 6.242, 18.074], [8.381, 4.112, 15.903], [5.308, 4.589, 21.334], [4.181, 1.182, 17.654], [6.778, 8.089, 19.949], [4.342, 4.652, 17.616], [1.527, 1.088, 19.942], [9.306, 1.089, 19.756], [9.266, 2.839, 21.711], [6.453, 9.84, 21.762], [1.524, 4.592, 19.937], [2.642, 9.837, 20.226], [4.011, 9.84, 21.699], [9.681, 1.011, 17.585], [2.026, 9.945, 15.876], [0.061, 1.087, 21.337], [9.305, 4.592, 19.757], [5.304, 8.089, 21.335], [1.959, 3.519, 13.905], [0.062, 4.588, 21.338], [7.758, 7.973, 16.148], [0.059, 8.086, 21.341], [0.172, 1.647, 15.659], [1.208, 6.334, 21.76], [8.254, 9.778, 18.093], [1.209, 2.841, 21.754], [5.455, 4.236, 15.809], [5.424, 2.948, 18.002], [6.805, 2.828, 16.457], [2.644, 6.339, 20.229], [7.894, 9.839, 20.238], [4.011, 2.84, 21.698], [9.449, 4.545, 17.641], [6.453, 2.839, 21.758], [9.059, 8.618, 13.653], [3.653, 9.969, 14.628], [7.896, 2.839, 20.237], [9.382, 7.996, 17.548], [2.643, 2.841, 20.224], [5.628, 1.164, 16.269], [8.115, 2.924, 18.127], [9.306, 8.086, 19.756], [0.173, 9.766, 17.176], [1.521, 6.288, 16.532], [7.313, 8.021, 14.179], [4.053, 8.088, 19.746], [0.382, 4.639, 16.137], [6.943, 6.296, 16.779], [3.983, 4.017, 14.302], [3.904, 3.697, 11.447], [4.762, 2.584, 13.033], [2.752, 9.515, 12.202], [0.175, 10.2, 11.697], [9.257, 2.717, 14.498]]}, "run_times": ["melt and quench of 2 cells with the learned potential PET-MAD, 64 runs (152 atoms): 3,425 to 6,943 s each on 4 vCPUs (AMD EPYC, Intel Xeon).", "r²SCAN relaxation, 128 runs (152 atoms): 103 to 882 s each on 16 vCPUs (AMD EPYC, Intel Xeon).", "HSE06 single point, 4 runs (152 atoms): 341 to 690 s each on 16 vCPUs (AMD EPYC, Intel Xeon)."]}